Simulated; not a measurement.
{"formula": "LaAuSnS", "space_group": "R-3m", "property": "orbital make-up of the electronic states", "method": {"name": "r²SCAN+rVV10, with Löwdin's projections of the states", "program": "our DFT code", "known_error": "In our tests on 61 crystals, our DFT code and VASP agreed within 0.05 eV on a centre and 1 point on a share nine times in ten, but another choice of orbitals often changes a share by 10 to 60% of itself, and typically moves a centre by 0.1 eV, or by 0.3 for an early metal's d and 0.7 for a metal's p."}, "notes": ["Our DFT code projects the states on free atoms' orbitals, made orthogonal by Löwdin's method, and our own script averages over energy, so counts and shares are approximate.", "A shell's centre is the mean energy of the middle 80% of its filled states, over all its element's atoms, and its marks are the means around their 10% and 90% points. Its count includes its share of the bonds, so a formally empty shell has one too.", "Energies are from the Fermi level, and states are counted down to −12 eV, or −17 for La 5d, Sn 5s, Sn 5p and S 3p. A shell may have gaps between its marks, so its centre is a mean and needn't be a level. Weight in a distant band can pull a mark far out, and the centre too.", "Densities of states are of both spins, and are converged to about 5%, except beside narrow peaks and in dips. Those at the Fermi level are averaged over about 0.1 eV, so beside a steep edge they take in its tail.", "The rest of the states lies in shells that aren't named, such as most elements' outer s, or in no orbital, as between the atoms. Most metals' empty p shells aren't projected on, so their neighbours' counts and shares take in part of that weight.", "The d shell of La is wide enough to take in part of the neighbours' states, so its weight in the filled states and at the Fermi level can be too high.", "The f shell of La is empty in the free atom, so its count is mixed in from other states, and its weight in the filled states and at the Fermi level depends much on the projection.", "These states are calculated without spin–orbit coupling, which would split Au 5d and Sn 5p."], "values": {"filled_shells": {"La 5d": {"electrons_per_atom": 1.8, "centre_eV": null, "lower_mark_eV": null, "upper_mark_eV": -0.7}, "La 4f": {"electrons_per_atom": 0.2, "centre_eV": -2.33, "lower_mark_eV": -4.0, "upper_mark_eV": -0.5}, "Au 5d": {"electrons_per_atom": 9.6, "centre_eV": -4.84, "lower_mark_eV": -5.7, "upper_mark_eV": -3.8}, "Sn 5s": {"electrons_per_atom": 1.6, "centre_eV": -7.06, "lower_mark_eV": -9.4, "upper_mark_eV": -2.0}, "Sn 5p": {"electrons_per_atom": 2.7, "centre_eV": -2.83, "lower_mark_eV": null, "upper_mark_eV": -0.3}, "S 3p": {"electrons_per_atom": 4.5, "centre_eV": -3.13, "lower_mark_eV": -4.2, "upper_mark_eV": -2.0}}, "states_at_the_fermi_level_per_eV_per_atom": 0.25, "mean_states_per_eV_per_atom_in_ranges_from_the_fermi_level": {"−1.5 to 0 eV": 0.37, "−0.3 to 0 eV": 0.35, "0 to 0.3 eV": 0.26, "0 to 1.5 eV": 0.29}, "shares_at_the_fermi_level_percent": {"Sn 5p": 55, "La 5d": 17, "Au 5d": 7, "Sn 5s": 4, "S 3p": 4, "La 4f": 3, "the rest": 11}, "states_at_the_fermi_level_per_eV_per_atom_of_its_element": {"La 5d": 0.17, "La 4f": 0.026, "Au 5d": 0.067, "Sn 5s": 0.039, "Sn 5p": 0.55, "S 3p": 0.037}}, "structure": {"cell": {"a": 4.611, "c": 34.774}, "sites": [["La", "6c", 0, 0, 0.1118], ["Au", "6c", 0, 0, 0.3814], ["Sn", "6c", 0, 0, 0.2995], ["S", "6c", 0, 0, 0.1966]], "relaxed_in": "r²SCAN+rVV10", "starting_structure": "a calculated one from the Alexandria database"}, "ground_state": {"method": "r²SCAN+rVV10", "program": "our DFT code", "energy_above_hull_meV_per_atom": 124, "magnetic_order": "none"}, "notes_on_the_results": {"notes": ["Part of La 5d lies far down, among the s bands, which pull its lower mark down to −9.7 eV, and can pull its centre too, which comes out at −3.51 eV, so neither is given as a value.", "Part of Sn 5p lies far down, among the s bands, which pull its lower mark down to −6.1 eV, so that isn't given as a value.", "Within 1.5 eV of the Fermi level the density of states, per eV and atom and averaged over about 0.1 eV, is highest (0.61) at −0.50 eV. It stays above half of that from −0.93 to −0.08 eV. Within 1.5 eV of the Fermi level it is lowest (0.20) at the lower end of that range.", "The remaining notes are on the crystal's structure and ground state.", "Spin–orbit coupling takes the ground state's density of states at the Fermi level from 0.25 to 0.30 per eV per atom."]}, "run_times": {"this_property": ["Our DFT code, r²SCAN+rVV10 single point with density of states (8 atoms, 9×9×9 k-mesh, 17×17×17 k-mesh for the density of states): 31 s on 16 vCPUs (AMD EPYC)."]}}